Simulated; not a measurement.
{"formula": "La2Ir4SnGe3", "space_group": "P-4m2", "property": "orbital make-up of the electronic states", "method": {"name": "r²SCAN, with Löwdin's projections of the states", "program": "our DFT code", "known_error": "In our tests on 61 crystals, our DFT code and VASP agreed within 0.05 eV on a centre and 1 point on a share nine times in ten, but another choice of orbitals often changes a share by 10 to 60% of itself, and typically moves a centre by 0.1 eV, or by 0.3 for an early metal's d and 0.7 for a metal's p."}, "notes": ["Our DFT code projects the states on free atoms' orbitals, made orthogonal by Löwdin's method, and our own script averages over energy, so counts and shares are approximate.", "A shell's centre is the mean energy of the middle 80% of its filled states, over all its element's atoms, and its marks are the means around their 10% and 90% points. Its count includes its share of the bonds, so a formally empty shell has one too.", "Energies are from the Fermi level, and states are counted down to −12 eV, or −17 for La 5d, Sn 5s, Sn 5p, Ge 4s and Ge 4p. A shell may have gaps between its marks, so its centre is a mean and needn't be a level. Weight in a distant band can pull a mark far out, and the centre too.", "Densities of states are of both spins, and are converged to about 5%, except beside narrow peaks and in dips. Those at the Fermi level are averaged over about 0.1 eV, so beside a steep edge they take in its tail.", "The rest of the states lies in shells that aren't named, such as most elements' outer s, or in no orbital, as between the atoms. Most metals' empty p shells aren't projected on, so their neighbours' counts and shares take in part of that weight.", "The d shell of La is wide enough to take in part of the neighbours' states, so its weight in the filled states and at the Fermi level can be too high.", "The f shell of La is empty in the free atom, so its count is mixed in from other states, and its weight in the filled states and at the Fermi level depends much on the projection.", "These states are calculated without spin–orbit coupling, which would split Ir 5d and Sn 5p."], "values": {"filled_shells": {"La 5d": {"electrons_per_atom": 2.1, "centre_eV": -2.84, "lower_mark_eV": -8.0, "upper_mark_eV": -0.3}, "La 4f": {"electrons_per_atom": 0.2, "centre_eV": -1.94, "lower_mark_eV": -4.9, "upper_mark_eV": -0.2}, "Ir 5d": {"electrons_per_atom": 8.1, "centre_eV": -2.89, "lower_mark_eV": -5.1, "upper_mark_eV": -1.3}, "Sn 5s": {"electrons_per_atom": 1.3, "centre_eV": -8.18, "lower_mark_eV": -10.8, "upper_mark_eV": -3.0}, "Sn 5p": {"electrons_per_atom": 2.5, "centre_eV": -3.9, "lower_mark_eV": -8.5, "upper_mark_eV": -0.6}, "Ge 4s": {"electrons_per_atom": 1.4, "centre_eV": -9.38, "lower_mark_eV": -10.7, "upper_mark_eV": -3.9}, "Ge 4p": {"electrons_per_atom": 2.8, "centre_eV": -3.94, "lower_mark_eV": -6.6, "upper_mark_eV": -0.9}}, "states_at_the_fermi_level_per_eV_per_atom": 0.46, "mean_states_per_eV_per_atom_in_ranges_from_the_fermi_level": {"−1.5 to 0 eV": 0.53, "−0.3 to 0 eV": 0.6, "0 to 0.3 eV": 0.36, "0 to 1.5 eV": 0.48}, "shares_at_the_fermi_level_percent": {"Ir 5d": 36, "La 5d": 24, "Ge 4p": 19, "Sn 5p": 8, "La 4f": 3, "Ge 4s": 3, "Sn 5s": 1, "the rest": 7}, "states_at_the_fermi_level_per_eV_per_atom_of_its_element": {"La 5d": 0.55, "La 4f": 0.075, "Ir 5d": 0.41, "Sn 5s": 0.032, "Sn 5p": 0.39, "Ge 4s": 0.042, "Ge 4p": 0.29}}, "structure": {"cell": {"a": 4.305, "c": 10.477}, "sites": [["La", "2g", 0, 0.5, 0.2471], ["Ir", "1a", 0, 0, 0], ["Ir", "1b", 0.5, 0.5, 0], ["Ir", "2g", 0, 0.5, 0.641], ["Sn", "1c", 0.5, 0.5, 0.5], ["Ge", "1d", 0, 0, 0.5], ["Ge", "2g", 0, 0.5, 0.875]], "relaxed_in": "r²SCAN", "starting_structure": "a calculated one from the Alexandria database"}, "ground_state": {"method": "r²SCAN", "program": "our DFT code", "energy_above_hull_meV_per_atom": 23, "magnetic_order": "none"}, "notes_on_the_results": {"notes": ["Within 1.5 eV of the Fermi level the density of states, per eV and atom and averaged over about 0.1 eV, is highest (0.73) at +0.90 eV. It stays above half of that from +0.33 to +1.48 eV. Within 1.5 eV of the Fermi level it is lowest (0.35) at +0.20 eV."]}, "run_times": {"this_property": ["Our DFT code, r²SCAN single point with density of states (10 atoms, 256 k-points, 1,575-point k-mesh for the density of states): 34 s on 16 vCPUs (AMD EPYC)."]}}